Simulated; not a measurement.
{"formula": "KPu2Cl7", "space_group": "Cmmm", "property": "relaxed structure and formation energy", "method": {"name": "r²SCAN+U (U = 1 eV on Pu)", "program": "dft", "known_error": "On 18 oxides and halides of Np and Pu in our tests, each left out of the fit of its elements' energies, it missed measured formation enthalpies by 0.04 eV per atom on average, but, partly against estimated enthalpies, it put some halides 0.05 to 0.27 too low."}, "notes": ["A learned potential took the relaxation's first steps, and DFT finished it. No distortion of lower symmetry was looked for, except any that an order of spins or orbitals brings, so the crystal may be unstable against one.", "The values with spin–orbit coupling rest on a further run, with no atom moved and the spins started along c. All the others leave it out.", "The hull is built from a list of measured and predicted phases of these elements, in the same method. Most of those were relaxed by a learned potential and then loosely by DFT, which in a few left the potential's cell as it was.", "The energies of the metals with a U, and of O₂, F₂ and Cl₂, each have a shift that is fitted to measured formation enthalpies.", "The density takes Pu's mass number as 244.", "A label such as Cl1 counts that element's sites, in the structure's order.", "The formation energy is relative to bcc K, Pu's fitted energy and Cl₂'s fitted energy.", "Our list of phases has no other structure of this formula, so none was compared.", "The moments on plutonium are the spins alone, without the orbital moment, which opposes the spin and is usually as large or larger. The real moments on plutonium, and their order, may be quite different, or they may vanish. With five 5f electrons plutonium's real moment is about 1 μB at most, and with six it is zero, so a larger spin here doesn't mean a larger real moment.", "Plutonium has no stable isotope, so this crystal is radioactive.", "Its gap is called direct or indirect in the zone of the magnetic cell, which is twice as large as the crystal's primitive cell and folds its bands.", "The formation energy isn't corrected for spin–orbit coupling.", "In our tests on NpO₂ and PuO₂, the gap in r²SCAN+U was 0.9 to 1.4 eV too narrow (against the measured gaps in McCleskey et al., J. Appl. Phys. 113, 013515, 2013).", "With spin–orbit coupling a gap in r²SCAN+U is usually too narrow, so it needn't be nearer the real one than the gap without.", "r²SCAN+U can choose the wrong magnetic order, or give one to a crystal that really has none."], "caution": "Some of these results are doubtful; see the notes after them.", "structure": {"cell": {"a": 8.706, "b": 13.955, "c": 5.417}, "sites": [["K", "2a", 0, 0, 0], ["Pu", "4j", 0, 0.3032, 0.5], ["Cl", "2c", 0.5, 0, 0.5], ["Cl", "4i", 0, 0.2889, 0], ["Cl", "8q", 0.1871, 0.1379, 0.5]], "relaxed_in": "r²SCAN+U (U = 1 eV on Pu)", "before_relaxation": {"source": "a calculated one from the Alexandria database", "space_group": "Cmmm", "cell": {"a": 8.676, "b": 13.961, "c": 5.39}, "sites": [["K", "2a", 0, 0, 0], ["Pu", "4j", 0, 0.3046, 0.5], ["Cl", "2c", 0.5, 0, 0.5], ["Cl", "4i", 0, 0.2939, 0], ["Cl", "8q", 0.1867, 0.1388, 0.5]]}}, "values": {"formation_energy_eV_per_atom": -2.38, "energy_above_hull_meV_per_atom": 58, "band_gap_eV": 1.95, "gap_is_direct": true, "least_direct_gap_eV": 1.95, "density_g_per_cm3": 3.91, "volume_Å3_per_atom": 32.9, "magnetic_order": "antiferromagnetic", "kind_of_order_is_decided_in_this_method": true, "net_moment_μB_per_formula_unit": 0.0, "band_gap_with_spin_orbit_eV": 1.69, "dimensions_of_bonding": 3, "is_polar": false, "nearest_neighbours_Å": {"Pu–Cl": 2.72, "K–Cl": 3.7}, "neighbours": {"K": "10 Cl (8 at 3.70 and 2 at 4.03 Å)", "Pu": "7 Cl at 2.72 to 2.85 Å [PuCl₇ pentagonal bipyramid]", "Cl1": "2 Pu at 2.75 Å (180° apart)", "Cl2": "2 Pu at 2.72 Å (172° apart) and 1 K at 4.03 Å", "Cl3": "2 Pu at 2.82 and 2.85 Å (108° apart) and 2 K at 3.70 Å"}, "lowest_mixture_of_other_formulas": [{"formula": "PuCl3", "space_group": "P6_3/m", "share_of_atoms": 0.6, "formation_energy_eV_per_atom": -2.461, "structure_is_from": "the Materials Project"}, {"formula": "K2PuCl5", "space_group": "Pnma", "share_of_atoms": 0.4, "formation_energy_eV_per_atom": -2.403, "structure_is_from": "the Materials Project"}], "energy_above_that_mixture_meV_per_atom": 58}, "notes_on_the_results": {"notes": ["Through its 7 Cl, Pu shares edges with 2 Pu, and corners with 3 Pu. That count leaves out K.", "Occupations of the f shells' natural orbitals, out of 1 for each spin, with U = 1 eV on Pu: Pu, majority 0.99 × 5, 0.06 × 2 and minority 0.04 × 2, 0.03, 0.02 × 2, 0.01 × 2. These 5f orbitals are found without spin–orbit coupling, which would mix them, so the real states are combinations of them.", "The electrons with a U may settle in several states, and this is the lowest that a search found in this cell."]}, "run_times": {"relaxation_and_ground_state": ["The learned potential PET-OMat, first guess at the structure, which DFT may not use (10 atoms): 9 s on 4 vCPUs (AMD EPYC).", "r²SCAN+U single point, 18 runs (spin-polarised): from 23 s to 82 s (both of those: 20 atoms, 16 k-points, light settings) on 4 vCPUs (Intel Xeon), summing to 13 min.", "r²SCAN+U search for the lowest filling of the orbitals, 2 runs (spin-polarised, light settings): 32 s (20 atoms, 2×2×2 k-mesh) and 3.3 min (10 atoms, 12 k-points) on 4 vCPUs (Intel Xeon).", "r²SCAN+U relaxation, 4 runs (spin-polarised): from 45 s (10 atoms, 120 k-points, 2 steps) to 1.9 min (10 atoms, 32 k-points, 10 steps) on 16 vCPUs (Intel Xeon), summing to 5.4 min.", "r²SCAN+U single point with band energies, 3 runs (20 atoms, spin-polarised): from 15 s (16 k-points, bands at 11 k-points) to 64 s (72 k-points, bands at 46 k-points) on 16 vCPUs, summing to 2.3 min.", "r²SCAN+U+SOC single point with band energies, 2 runs (20 atoms, 16 k-points): 11 min (bands at 11 k-points) and 27 min (with a search for the band edges over many further k-points) on 16 vCPUs (Intel Xeon).", "Together these used 13 vCPU-hours."]}}